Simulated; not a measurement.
{"formula": "TlCu2HgBr6", "space_group": "R-3", "property": "relaxed structure and formation energy", "method": {"name": "r²SCAN+rVV10", "program": "our DFT code", "known_error": "On compounds with a large volume per atom in our tests, it missed measured formation enthalpies by 0.06 eV per atom and volumes by 1.7% on average. Its competing phases and elements may have used any of our builds. Put on one zero, their energies agreed within 0.13 meV per atom in nine of ten, but about one magnetic run in fifty ended in another state."}, "notes": ["The values with spin–orbit coupling rest on a further run, with no atom moved. All the others leave it out. In our tests on six compounds, our DFT code and VASP differed by 0.01 eV per atom on average in the coupling's effect on the formation energy.", "The hull is built from a list of measured and predicted phases of these elements, in the same method. Most of those were relaxed by a learned potential and then loosely by DFT, which in a few left the potential's cell as it was.", "In our tests the cohesive energies of 22 transition metals missed by 0.4 eV per atom on average, and a compound carries its elements' errors in proportion.", "Without spin–orbit coupling, which lowers free atoms of Tl, Pb, Bi and Po, the cohesive energy is too high.", "The states at the Fermi level are averaged over about 0.1 eV.", "The formation energy is relative to hcp Tl, fcc Cu, solid Hg and solid Br₂.", "Our list of phases has no other structure of this formula, so none was compared.", "r²SCAN binds monovalent Cu in halides too weakly against divalent Cu and the metal, by 0.3 to 0.5 eV for each Cu atom in our tests against measurement. So it makes the real CuCl, CuBr and CuI unstable, and halides with less Cu too stable."], "structure": {"cell": {"a": 7.126, "c": 20.208}, "sites": [["Tl", "3a", 0, 0, 0], ["Cu", "6c", 0, 0, 0.2409], ["Hg", "3b", 0, 0, 0.5], ["Br", "18f", 0.0028, 0.3545, 0.087]], "relaxed_in": "r²SCAN+rVV10", "before_relaxation": {"source": "a calculated one from the Alexandria database", "space_group": "R-3", "cell": {"a": 7.236, "c": 22.289}, "sites": [["Tl", "3a", 0, 0, 0], ["Cu", "6c", 0, 0, 0.2394], ["Hg", "3b", 0, 0, 0.5], ["Br", "18f", 0.0039, 0.3625, 0.0896]]}}, "values": {"formation_energy_eV_per_atom": -0.465, "energy_above_hull_meV_per_atom": 103, "cohesive_energy_eV_per_atom": 2.49, "band_gap_eV": 0.0, "states_at_fermi_level_per_eV_per_atom": 0.63, "unenhanced_sommerfeld_coefficient_mJ_per_K2_per_mol_of_atoms": 1.5, "density_g_per_cm3": 5.67, "volume_Å3_per_atom": 29.63, "magnetic_order": "none", "formation_energy_with_spin_orbit_eV_per_atom": -0.446, "band_gap_with_spin_orbit_eV": 0.0, "states_at_fermi_level_with_spin_orbit_per_eV_per_atom": 0.63, "dimensions_of_bonding": 3, "is_polar": false, "nearest_neighbours_Å": {"Cu–Br": 2.33, "Hg–Br": 2.8, "Tl–Br": 3.07}, "neighbours": {"Tl": "6 Br at 3.07 Å [TlBr₆ octahedron]", "Cu": "3 Br at 2.33 Å [CuBr₃ trigonal plane]", "Hg": "6 Br at 2.80 Å [HgBr₆ octahedron]", "Br": "1 Cu at 2.33 Å, 1 Hg at 2.80 Å and 1 Tl at 3.07 Å"}, "lowest_mixture_of_other_formulas": [{"formula": "TlHgBr3", "space_group": "Pnma", "share_of_atoms": 0.5, "formation_energy_eV_per_atom": -0.725, "structure_is_by_analogy": true}, {"formula": "Cu3Br4", "space_group": "P-43m", "share_of_atoms": 0.35, "formation_energy_eV_per_atom": -0.405, "structure_is_from": "OQMD"}, {"formula": "CuBr2", "space_group": "C2/m", "share_of_atoms": 0.15, "formation_energy_eV_per_atom": -0.422, "structure_is_from": "the Materials Project"}], "energy_above_that_mixture_meV_per_atom": 103}, "notes_on_the_results": {"notes": ["DFT reaches this structure both by itself and after a learned potential has taken the relaxation's first steps. No distortion of lower symmetry was looked for, except any that an order of spins or orbitals brings, so the crystal may be unstable against one.", "Through its 6 Br, Tl shares corners with 6 Cu and 6 Hg. Through its 3 Br, Cu shares corners with 3 Tl and 3 Hg. Through its 6 Br, Hg shares corners with 6 Tl and 6 Cu.", "Weak moments appear on a coarse mesh of k-points, but not on the finest."]}, "run_times": {"relaxation_and_ground_state": ["The learned potential PET-MAD, first guess at the structure, which DFT may not use (10 atoms): 15 s on 4 vCPUs (AMD EPYC).", "Our DFT code, r²SCAN+rVV10 single point, 2 runs (10 atoms, spin-polarised): 28 s (25 k-points) and 30 s (32 k-points) on 4 vCPUs (AMD EPYC).", "Our DFT code, r²SCAN+rVV10 relaxation, 5 runs (10 atoms, spin-polarised): from 6 s (4×4×4 k-mesh, 2 steps) to 1.8 min (162 k-points, 9 steps) on 16 vCPUs, summing to 4.0 min.", "Our DFT code, r²SCAN+rVV10 single point (10 atoms, 100 k-points, light settings): 7 s on 4 vCPUs (AMD EPYC).", "Our DFT code, r²SCAN+rVV10 single point, 17 runs: from 5 s (20 atoms, 50 k-points, spin-polarised, light settings) to 37 s (20 atoms, 64 k-points, spin-polarised, light settings) on 16 vCPUs, summing to 3.1 min.", "Our DFT code, r²SCAN+rVV10 single point with band energies (10 atoms, 196 k-points, bands at 145 k-points): 9 s on 16 vCPUs (AMD EPYC).", "Our DFT code, r²SCAN+rVV10 single point with density of states (10 atoms, 4×4×4 k-mesh, 8×8×8 k-mesh for the density of states): 5 s on 16 vCPUs (AMD EPYC).", "Our DFT code, r²SCAN+rVV10+SOC single point with density of states (10 atoms, 4×4×4 k-mesh, 8×8×8 k-mesh for the density of states): 14 s on 16 vCPUs (AMD EPYC).", "Together these used 2.1 vCPU-hours."]}}